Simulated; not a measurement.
{"formula": "In2Se3", "space_group": "P6_1", "property": "orbital make-up of the electronic states", "method": {"name": "r²SCAN+rVV10, with Löwdin's projections of the states", "program": "our DFT code", "known_error": "In our tests on 61 crystals, our DFT code and VASP agreed within 0.05 eV on a centre and 1 point on a share nine times in ten, but another choice of orbitals often changes a share by 10 to 60% of itself, and typically moves a centre by 0.1 eV, or by 0.3 for an early metal's d and 0.7 for a metal's p."}, "notes": ["Our DFT code projects the states on free atoms' orbitals, made orthogonal by Löwdin's method, and our own script averages over energy, so counts and shares are approximate.", "A shell's centre is the mean energy of the middle 80% of its filled states, over all its element's atoms, and its marks are the means around their 10% and 90% points. Its count includes its share of the bonds, so a formally empty shell has one too.", "Energies are from the valence-band top, and states are counted down to −17 eV. A shell may have gaps between its marks, so its centre is a mean and needn't be a level. Weight in a distant band can pull a mark far out, and the centre too.", "The shares of the highest filled and the lowest empty state are means over any states that are degenerate with them. Those within 0.3 eV can differ, since a flatter band nearby can outweigh that state.", "The rest of the states lies in shells that aren't named, such as most elements' outer s, or in no orbital, as between the atoms.", "These states are calculated without spin–orbit coupling, which would split In 5p and Se 4p.", "The remaining notes are on the crystal's structure and ground state.", "The gap in r²SCAN+rVV10 is typically 20 to 30% too narrow, by our tests."], "structure": {"cell": {"a": 7.189, "c": 19.353}, "sites": [["In", "6a", 0.0091, 0.3099, 0], ["In", "6a", 0.0175, 0.6713, 0.139], ["Se", "6a", 0.0317, 0.6651, 0.3516], ["Se", "6a", 0.0415, 0.6937, 0.003], ["Se", "6a", 0.0755, 0.3454, 0.1461]], "relaxed_in": "r²SCAN+rVV10", "starting_structure": "a measured one from the Crystallography Open Database"}, "values": {"filled_shells": {"In 5s": {"electrons_per_atom": 1.0, "centre_eV": -5.58, "lower_mark_eV": -11.7, "upper_mark_eV": -3.5}, "In 5p": {"electrons_per_atom": 1.6, "centre_eV": null, "lower_mark_eV": null, "upper_mark_eV": -1.2}, "Se 4p": {"electrons_per_atom": 4.5, "centre_eV": -2.0, "lower_mark_eV": -4.8, "upper_mark_eV": -0.4}}, "shares_within_0.3_eV_of_the_valence_band_top_percent": {"Se 4p": 95, "In 5p": 2, "the rest": 2}, "shares_within_0.3_eV_of_the_conduction_band_bottom_percent": {"In 5s": 45, "Se 4p": 37, "In 5p": 3, "the rest": 15}, "shares_of_the_highest_filled_state_percent": {"Se 4p": 95, "In 5p": 3, "the rest": 3}, "shares_of_the_lowest_empty_state_percent": {"In 5s": 50, "Se 4p": 33, "In 5p": 1, "the rest": 16}}, "ground_state": {"method": "r²SCAN+rVV10", "program": "our DFT code", "energy_above_hull_meV_per_atom": 0, "magnetic_order": "none"}, "notes_on_the_results": {"notes": ["Part of In 5p lies far down, among the s bands, which pull its lower mark down to −12.4 eV, and can pull its centre too, which comes out at −4.88 eV, so neither is given as a value."]}, "run_times": {"this_property": ["Our DFT code, r²SCAN+rVV10 single point with density of states (30 atoms, 48 k-points, 243-point k-mesh for the density of states): 4.8 min on 16 vCPUs (Intel Xeon)."]}}